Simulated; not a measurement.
{"formula": "TlSbO3", "space_group": "R-3", "property": "Bader charges", "method": {"name": "r²SCAN+rVV10, with Bader's analysis of the density", "program": "our DFT code", "known_error": "In our tests on over 100 crystals, our DFT code's and VASP's mean charges of an element differed by 0.01 e in the median, and by about 0.3 e at most, in perchlorates, where our DFT code's match a calculation with all the electrons."}, "notes": ["A Bader charge is not an oxidation state: in a salt it's usually smaller, and in an alloy it also counts how the atoms share the space.", "Our own script averages the atoms' charges, and gives any maximum of the density on a bond between two like atoms of a non-metal or metalloid to those atoms.", "The values leave out spin–orbit coupling.", "The remaining notes are on the crystal's structure and ground state.", "The gap in r²SCAN+rVV10 is typically 20 to 30% too narrow, by our tests."], "structure": {"cell": {"a": 5.322, "c": 21.064}, "sites": [["Tl", "6c", 0, 0, 0.1248], ["Sb", "6c", 0, 0, 0.3335], ["O", "18f", -0.0001, 0.381, 0.0526]], "relaxed_in": "r²SCAN+rVV10", "starting_structure": "a calculated one from the Materials Project"}, "values": {"mean_charges_e": {"Tl": 0.77, "Sb": 3.03, "O": -1.27}, "mean_basin_volumes_Å3": {"Tl": 30.3, "Sb": 9.2, "O": 15.0}}, "ground_state": {"method": "r²SCAN+rVV10", "program": "our DFT code", "energy_above_hull_meV_per_atom": 0, "magnetic_order": "none"}, "run_times": {"this_property": ["Our DFT code, r²SCAN+rVV10 single point with Bader charges (10 atoms, 245 k-points): 20 s on 4 vCPUs (AMD EPYC)."]}}